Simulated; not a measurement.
{"formula": "Cu4(NH3)(CN2)2", "space_group": "P6_3mc", "property": "spin–orbit splittings at the band edges", "method": {"name": "r²SCAN with spin–orbit coupling", "program": "dft", "known_error": "In our tests on 11 semiconductors with no atom heavier than tellurium, r²SCAN's split-off energies were typically 5% under the measured ones (in Carrier and Wei, arXiv:cond-mat/0403409), while its gaps are usually too narrow, and its spin splittings have had only one test against measurement (Sakano et al., arXiv:1205.3005)."}, "notes": ["The bands, and so the gap, were made self-consistent with spin–orbit coupling, with no atom moved.", "Coordinates of k are in the reciprocal axes of the conventional cell.", "The remaining notes are on the crystal's structure and ground state.", "The gap in r²SCAN is typically 20 to 30% too narrow, by our tests."], "values": {"r²SCAN_gap_without_the_coupling_eV": 2.1, "r²SCAN_gap_with_the_coupling_eV": 2.06, "valence_top_at": "Γ", "conduction_bottom_at": "near k = (0.12, 0, 0)", "valence_spin_splitting_meV": 0, "valence_spin_splitting_coefficient_α_eV_Å": 0.08, "conduction_spin_splitting_meV": 5}, "structure": {"cell": {"a": 5.616, "c": 10.948}, "sites": [["Cu", "2b", "1/3", "2/3", 0], ["Cu", "6c", 0.1678, 0.8322, 0.4826], ["C", "2a", 0, 0, 0.1874], ["C", "2b", "1/3", "2/3", 0.2758], ["N", "2a", 0, 0, 0.0704], ["N", "2a", 0, 0, 0.296], ["N", "2b", "1/3", "2/3", 0.1681], ["N", "2b", "1/3", "2/3", 0.3927], ["N", "2b", "1/3", "2/3", 0.8228], ["H", "6c", 0.2355, 0.7645, 0.7893]], "relaxed_in": "r²SCAN", "starting_structure": "a calculated one from the Open Quantum Materials Database"}, "ground_state": {"method": "r²SCAN", "program": "dft", "energy_above_hull_meV_per_atom": 180, "magnetic_order": "none"}, "notes_on_the_results": {"notes": ["Without the coupling, neither edge is a threefold level that lies clear of the other bands, so no split-off energy is given.", "Spins at the valence edge: the band's two branches lie within 1 meV of each other. Near Γ they part by 2αk, with a linear coefficient α of 0.08 eV Å across [0 0 1] and next to nothing along it. The two branches carry next to no spin.", "Spins at the conduction edge: the band's two branches lie 5.3 meV apart. The edge lies 0.161 Å⁻¹ from Γ, where time reversal makes them meet, and 93 meV lower than the band there. That is more than the splitting, so the edge has been moved by something else, and no linear coefficient describes it. Close to Γ the band's branches part by 2αk, with α of 0.07 eV Å across [0 0 1] and next to nothing along it, which doesn't count as the edge's."]}, "run_times": {"this_property": ["r²SCAN+SOC single point with band energies (28 atoms, 48 k-points, with a search for the band edges over many further k-points): 52 s on 16 vCPUs (AMD EPYC)."]}}